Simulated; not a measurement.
{"formula": "Na3Sn2ClF6", "space_group": "R-3c", "property": "point defect", "of": {"defect": "Mg on Na's site", "site": ["Na", "6b", 0, 0, 0]}, "method": {"name": "DD-RSH-CAM supercell at one k-point, with the atoms held where r²SCAN left them after a search in PBEsol, and corrected for its size", "program": "VASP 6.6.1, with our DFT code for the band gap and the permittivities, and pydefect 0.10.1 for the correction", "known_error": "Seventeen donors' levels were 0.19 eV from measured ones on average, but the six deeper than 0.1 eV were 0.4 off and the worst 1.7."}, "notes": ["Charges from +1 to −1 were calculated, in a supercell of 72 atoms whose images lie 9.9 Å apart. There, at one mean-value k-point, away from Γ, VASP relaxed eleven defect structures with PBEsol, and then, with r²SCAN, the best at each charge that the defect held. A relaxation stops, often at its first step in the second functional, once it is predicted to gain under 4 meV more in the first or 8 meV in the second, and that gain is counted. One that runs out of steps may have up to 50 meV left. The size correction (after Kumagai and Oba) uses a static permittivity of 6.1 to 13.3 by axis. Of two sites it is on the one that is lowest at a charge of +1, by 0.32 eV in PBEsol. Its other charges were started only there, and on another site its levels may differ.", "VASP then ran DD-RSH-CAM on four of the defect's structures and on the perfect cell, with the atoms held. Those are the states that were stable in r²SCAN or might become so, and the hybrid hasn't tested any other charge. The valence-band top is the perfect cell's highest level, moved by r²SCAN's step from its k-point to the true top, and the gap of 5.8 eV is DD-RSH-CAM's by our DFT code. These values leave out spin–orbit coupling, which narrows the ground state's gap by 0.02 eV. DD-RSH-CAM's share of exact exchange falls from 100% at short range to 35% at long range, which is the inverse of the crystal's electronic permittivity, and is half way between at 0.4 Å.", "This Mg has its usual valence at a charge of +1, so at −1 the last electrons may be trapped on the host's atoms beside it, or lie in its own 3s shell. Only the nearest neighbours are listed, so longer bonds may be left out.", "In our tests on seven alkali halides, DD-RSH-CAM's gap was within 0.45 eV of the measured one in five, and 0.8 and 1.3 eV too wide in the two fluorides. So this gap may be too wide, and levels may lie nearer one edge or both than is given.", "The remaining notes are on the crystal's structure and ground state.", "The gap of a halide in r²SCAN is typically 25 to 35% too narrow, by our tests."], "caution": "Some of these results are doubtful; see the notes after them.", "structure": {"cell": {"a": 5.722, "c": 42.993}, "sites": [["Na", "6b", 0, 0, 0], ["Na", "12c", 0, 0, 0.1844], ["Sn", "12c", 0, 0, 0.1081], ["Cl", "6a", 0, 0, 0.25], ["F", "36f", 0.0434, 0.418, 0.3069]], "relaxed_in": "r²SCAN", "starting_structure": "a calculated one from the Materials Cloud three-dimensional crystals database, as copied in the data set Massive Atomic Diversity"}, "values": {"host_band_gap_eV": 5.84, "stable_charges": [1, -1], "transition_levels": [{"charges": "+1/-1", "above_valence_band_eV": 4.85, "below_conduction_band_eV": 0.99}]}, "ground_state": {"method": "r²SCAN", "program": "our DFT code", "energy_above_hull_meV_per_atom": 0, "magnetic_order": "none"}, "notes_on_the_results": {"notes": ["As the Fermi level rises through the gap, the defect's charge goes from +1 to −1. (+1/−1) lies 4.85 eV above the valence-band top and 0.99 eV below the conduction-band bottom. It takes more than one electron at once (negative U), and there the charge 0 lies 0.12 eV higher.", "Counting from the valence-band top, the study from r²SCAN's energies, in HSE06's gap of 4.2 eV, has (+1/0) at 3.03 eV; (0/−1) unsettled at 4.04 eV. That puts (+1/0) 1.21 eV below HSE06's conduction-band bottom. That study's energy at a charge of 0 isn't plain r²SCAN's, whose self-interaction tends to spread a carrier. The trapped electron's energy is taken from its orbital, as calculated in the same structure without that carrier.", "At a charge of +1, it has 6 F at 2.01 Å, where Na had 6 F at 2.27 Å. At a charge of −1, it has 6 F at 1.90 to 2.10 Å, where Na had 6 F at 2.27 Å, and 2 Sn atoms have moved 0.6 to 0.8 Å off their sites.", "At a charge of −1, DD-RSH-CAM leaves a force of 0.9 eV/Å, net of any in the perfect cell, on an atom, so that state might gain up to some tenths of an eV by relaxing. With self-interaction taken out, the study in r²SCAN traps an electron 1.21 eV from the conduction-band bottom, at a charge of 0. Methods can differ by half an eV or more on such a carrier, even on one structure."]}, "run_times": {"this_property": ["Our DFT code, r²SCAN DFPT permittivity and Born charges with their ground state (24 atoms, 32 k-points, further k-points of its own for the field's response): 22 s on 16 vCPUs (AMD EPYC).", "Our DFT code, RPA@r²SCAN dielectric matrix at one q-point with its ground state (24 atoms, 4 k-points, 1,695 empty bands, 150 eV screening cutoff): 90 s on 16 vCPUs (Intel Xeon).", "Our DFT code, DD-RSH-CAM single point (24 atoms, 16 k-points): 71 s on 16 vCPUs (Intel Xeon).", "Our DFT code, DD-RSH-CAM's screened stand-in single point with band energies (24 atoms, 16 k-points, bands at 2 k-points): 76 s on 16 vCPUs (AMD EPYC).", "Our DFT code, r²SCAN single point (24 atoms, 32 k-points): 11 s on 4 vCPUs (AMD EPYC).", "Our DFT code, HSE06 single point with band energies (24 atoms, 16 k-points, bands at 2 k-points): 75 s on 16 vCPUs (AMD EPYC).", "Our DFT code, r²SCAN single point with band energies (24 atoms, 50 k-points, bands at 4 k-points): 13 s on 4 vCPUs (AMD EPYC).", "Our DFT code, r²SCAN DFPT Γ-point phonons, permittivity and Born charges with their ground state (24 atoms, 32 k-points, further k-points of its own for the field's response): 70 s on 16 vCPUs (AMD EPYC).", "pydefect, finite-size charge corrections, 20 runs: 2 to 6 s each on 4 vCPUs, summing to 65 s.", "Its runs, timed or not, include those on the perfect crystal, and the semilocal search for the defect's structures."]}}